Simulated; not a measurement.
{"formula": "MgMnGa2O6", "space_group": "R3", "property": "altermagnetism and spin splitting", "method": {"name": "r²SCAN+U (U = 1.7 eV on Mn)", "program": "dft", "known_error": "Its classing of a given order agreed with a second analysis for all 137 antiferromagnets in our tests, so it is as sure as the calculated order and structure."}, "notes": ["These values belong to the calculated collinear order, which may well not be the real one, and another order would have others.", "The remaining notes are on the crystal's structure and ground state.", "In our tests on oxides, the gap in r²SCAN with a U missed measured ones by 0.5 eV on average, and was about as often too wide as too narrow.", "r²SCAN+U can choose the wrong magnetic order, or give one to a crystal that really has none."], "values": {"is_altermagnet": false, "largest_spin_moment_within_a_sphere_μB": 2.65}, "structure": {"cell": {"a": 4.978, "c": 13.484}, "sites": [["Mg", "3a", 0, 0, 0], ["Mn", "3a", 0, 0, 0.4882], ["Ga", "3a", 0, 0, 0.2841], ["Ga", "3a", 0, 0, 0.7919], ["O", "9b", 0.0125, 0.7137, 0.3967], ["O", "9b", 0.0241, 0.3459, 0.5581]], "relaxed_in": "r²SCAN+U (U = 1.7 eV on Mn)", "starting_structure": "a calculated one from the Alexandria database"}, "ground_state": {"method": "r²SCAN+U", "program": "dft", "energy_above_hull_meV_per_atom": 26, "magnetic_order": "antiferromagnetic"}, "notes_on_the_results": {"notes": ["In the calculated order, spins are opposed in 2/3 of the Mn–Mn pairs at 4.98 Å and in 1/3 at 5.33 Å. The real crystal's pattern can be another.", "It isn't an altermagnet, since a translation takes one spin's atoms to the other's, which makes the two spins' bands the same at every k-point. None of the orders that were searched is one."]}}